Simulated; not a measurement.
{"formula": "Li4CuCo5O12", "space_group": "C2", "property": "Bader charges", "method": {"name": "r²SCAN+U (U = 3 eV on Cu and 2.3 eV on Co), with Bader's analysis of the density", "program": "our DFT code", "known_error": "In our tests on over 100 crystals, our DFT code's and VASP's mean charges of an element differed by 0.01 e in the median, and by about 0.3 e at most, in perchlorates, where our DFT code's match a calculation with all the electrons."}, "notes": ["Sites are numbered by element in the order of the structure's list, and are given only where an element's atoms differ by 0.05 e or more.", "A Bader charge is not an oxidation state: in a salt it's usually smaller, and in an alloy it also counts how the atoms share the space.", "Our own script averages the atoms' charges, and gives any maximum of the density on a bond between two like atoms of a non-metal or metalloid to those atoms.", "The remaining notes are on the crystal's structure and ground state.", "In our tests on ten oxides and oxychlorides of divalent Cu, the gap in r²SCAN with a U missed measured ones by 0.4 eV on average, and was from 1.0 too narrow to 0.4 too wide.", "r²SCAN+U can choose the wrong magnetic order, or give one to a crystal that really has none.", "Where Cu is beyond divalent, the gap and the moments can be false: r²SCAN with a U gave both to LaCuO₃, whose films are paramagnetic metals (Wang et al., arXiv:2504.07369, 2025).", "With a U, an order of the d orbitals can distort a crystal far more than it really does."], "structure": {"cell": {"a": 4.864, "b": 8.377, "c": 9.821, "beta": 99.27}, "sites": [["Li", "4c", 0.0894, 0, 0.2556], ["Li", "4c", 0.0911, 0.3341, 0.2565], ["Cu", "2a", 0, 0.6734, 0], ["Co", "2a", 0, 0.0054, 0], ["Co", "2a", 0, 0.3407, 0], ["Co", "2b", 0, 0.1688, 0.5], ["Co", "2b", 0, 0.5031, 0.5], ["Co", "2b", 0, 0.8334, 0.5], ["O", "4c", 0.1168, 0.1757, 0.8942], ["O", "4c", 0.1375, 0.4948, 0.8934], ["O", "4c", 0.1387, 0.8458, 0.8928], ["O", "4c", 0.1952, 0.9967, 0.6023], ["O", "4c", 0.2008, 0.3379, 0.6022], ["O", "4c", 0.2044, 0.6705, 0.603]], "relaxed_in": "r²SCAN+U (U = 3 eV on Cu and 2.3 eV on Co)", "starting_structure": "a calculated one from the Alexandria database"}, "values": {"mean_charges_e": {"Li": 0.91, "Cu": 1.43, "Co": 1.55, "O": -1.07}, "charges_of_unlike_sites_e": {"Co1": 1.46, "Co2": 1.63, "Co3": 1.49, "Co4": 1.49, "Co5": 1.66}, "mean_basin_volumes_Å3": {"Li": 3.0, "Cu": 7.6, "Co": 6.8, "O": 12.0}}, "ground_state": {"method": "r²SCAN+U", "program": "our DFT code", "energy_above_hull_meV_per_atom": 69, "magnetic_order": "antiferromagnetic"}, "notes_on_the_results": {"notes": ["The remaining notes are on the crystal's structure and ground state.", "The crystal's relaxation began in space group C2/m with 22 atoms in the primitive cell, and didn't keep that symmetry."]}, "run_times": {"this_property": ["Our DFT code, r²SCAN+U single point with Bader charges (44 atoms, 120 k-points, spin-polarised): 5.0 min on 16 vCPUs (Intel Xeon)."]}}